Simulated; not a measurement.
{"material": "amorphous SiO₂/largely crystalline HfO₂ with an oxide layer of 50% B and 50% Mo", "family": "dipole layers between amorphous silica and largely crystalline hafnia", "design": {"dopant": "Mo", "codopant": "B", "share": 50}, "added_cations_1e14_per_cm2": {"B": 3.63, "Mo": 3.63}, "method": "Learned potentials made this structure. NEP89 quenched the two films, and PET-MAD relaxed them, and then, with every mass set to 25 u, melted the middle of the stack at 5000 K, held it at 3200 K for 4.5 ps, cooled it to 1400 K in 9 ps and then to 100 K, and relaxed it. r²SCAN at 500 eV (PAW, Γ point, dipole correction) then relaxed it for up to 12 steps, towards 0.12 eV/Å. Atoms tagged 0 stayed where the potentials put them, and those tagged 2 moved as one body. The undoped stacks' and crystalline oxides' values were calculated beforehand in the DFT code, with the same PAW files. A threshold shift is the vacuum step of a blank, which is the same stack with a layer of HfO₂, less this stack's.", "check_against_measurements": "This method missed its check: for six elements, differences between mean shifts were 0.32 V off, where 0.25 was allowed and predicting no change gives 0.44. That supports a large change's direction, and not its size. The other quantities are unchecked. No measured shift was compared for B. No measured shift was compared for Mo.", "limits": "There is no silicon channel, gate metal or fixed charge, and the layer was put at the interface by hand. The potentials have no explicit long-range electrostatics. PET-MAD's energies favour large dipoles more than r²SCAN's do, so it probably exaggerates differences between layers. The slab's free faces can set its gap. The melt's height is fixed by an assumed volume for each oxide, which the added thickness mostly repeats.", "note": "This is one small glass. Its step scatters from glass to glass by 0.6 to 1.2 V, depending on the layer, so only the mean of many is a prediction. A state's shares are as the DFT code divides it among the atoms, and another division would give other shares.", "zero_of_the_shifts": "The blank only adds HfO₂ to HfO₂, which should shift nothing, yet its vacuum step lies 0.26 ± 0.05 V from that of the stack with no layer, for an unknown cause. So the zero of these shifts is unsure by about that much, and those from the blank were mostly more negative than the measured ones. This layer's mean shift is negative from the blank and positive from the stack with no layer, so the calculation doesn't show which way it moves a threshold.", "threshold_shift_of_all_cells_V": {"mean": -0.224, "standard_error": 0.072, "cells": 122, "mean_from_the_stack_with_no_layer": 0.048}, "r2SCAN": {"vacuum_step_hafnia_less_silica_eV": 0.544, "slab_gap_eV": 0.801, "highest_filled_state_shares": {"Si": 0.0, "O": 0.95, "Hf": 0.05, "B": 0.0, "Mo": 0.0}, "lowest_empty_state_shares": {"Si": 0.02, "O": 0.4, "Hf": 0.01, "B": 0.0, "Mo": 0.57}, "threshold_shift_V": -1.916, "largest_force_left_eV_per_angstrom": 0.053, "dopants": {"B": {"effective_coordination_number": 2.96, "oxygen_bond_angstrom": 1.374, "share_of_its_oxygens_on_Si": 0.08, "share_of_its_oxygens_on_Hf": 0.92}, "Mo": {"effective_coordination_number": 4.14, "oxygen_bond_angstrom": 1.797, "share_of_its_oxygens_on_Si": 0.41, "share_of_its_oxygens_on_Hf": 0.29}}, "Si_O_Si_bridges": 42, "oxygens_on_one_Si": 12, "O_O_bonds": 0}, "structure_from_the_learned_potentials": {"cell_angstrom": [10.5, 10.5, 30.0], "elements": "Si Si Si O Si O Si O O O O Si Si Si Si O O Si O Si Si O O Si O Si O O Si O O Si O Si O Si Si O Si Si Si O O O O O O O O Si O O O O Si O O O O O O O O O O O O O O O O O O Hf Hf O O O O O O O O O Hf O O O O O O O O Hf O O O Hf O Hf O O Hf O Hf Hf Hf O O O Hf O O Hf Hf O O Hf O O Hf Hf O O O Hf Hf O O Hf Hf O Hf O O O O Hf Hf O O Hf O O B O B Mo O O O O O Mo O O O O O O O Mo B O O Mo B O O O", "tags": "10111100011101110101110110100110100001000111000001010100100100000101011121111211211122212221211122121122112222222211222211212111121121211212122111111111111111111111111111", "positions_angstrom": [[2.71, 7.443, 12.253], [4.583, 10.281, 6.34], [4.617, 6.224, 10.676], [8.804, 10.168, 12.285], [3.052, 7.951, 15.277], [8.289, 3.91, 10.323], [7.96, 3.932, 8.726], [3.571, 0.845, 5.582], [2.392, 4.998, 7.844], [2.336, 8.726, 11.298], [5.834, 6.899, 9.875], [8.34, 7.065, 12.094], [2.43, 1.911, 6.099], [2.282, 10.364, 11.308], [4.302, 3.262, 10.601], [2.981, 0.629, 10.052], [4.439, 0.126, 7.943], [1.695, 4.477, 11.887], [9.932, 1.533, 7.598], [9.047, 4.216, 11.702], [9.812, 10.413, 11.046], [4.267, 6.981, 12.055], [4.771, 2.489, 9.12], [1.787, 8.096, 17.821], [5.071, 4.662, 10.818], [3.667, 1.329, 8.744], [3.269, 6.349, 9.81], [2.744, 3.464, 5.671], [8.448, 7.494, 6.897], [9.111, 7.837, 13.38], [3.219, 0.238, 12.615], [3.612, 7.319, 6.627], [2.035, 3.877, 13.382], [7.721, 10.218, 6.158], [0.664, 5.128, 5.978], [2.115, 6.365, 8.675], [6.062, 6.389, 8.365], [8.724, 3.156, 12.929], [2.249, 4.91, 6.219], [8.604, 1.15, 8.452], [9.87, 1.815, 5.994], [1.817, 6.096, 12.017], [10.321, 9.116, 10.194], [9.007, 6.984, 10.642], [9.361, 3.34, 5.657], [0.924, 1.578, 5.53], [7.606, 2.42, 8.267], [9.434, 7.773, 8.174], [8.337, 8.736, 5.856], [10.042, 7.648, 9.619], [4.711, 6.505, 7.505], [2.705, 3.68, 10.851], [7.852, 10.403, 7.771], [4.744, 2.254, 11.803], [9.651, 4.77, 6.4], [9.295, 4.494, 7.973], [0.752, 6.591, 9.473], [6.132, 10.405, 5.813], [3.072, 6.178, 5.571], [8.33, 5.488, 12.437], [4.128, 8.732, 6.041], [7.008, 7.414, 7.59], [8.808, 6.131, 6.066], [6.715, 4.896, 8.355], [2.352, 7.602, 7.636], [8.084, 10.328, 14.938], [8.712, 0.802, 5.415], [2.513, 7.903, 13.767], [2.51, 1.845, 7.726], [9.055, 0.897, 9.986], [7.042, 8.026, 12.134], [0.146, 4.202, 11.494], [8.681, 1.659, 24.512], [3.091, 7.013, 20.466], [8.815, 10.419, 20.382], [2.196, 5.167, 20.288], [4.342, 0.266, 19.088], [8.651, 3.41, 22.557], [0.751, 2.749, 15.691], [4.828, 5.565, 17.407], [0.996, 8.645, 24.585], [4.783, 8.181, 20.751], [2.519, 1.645, 19.965], [6.064, 0.921, 17.263], [4.805, 5.147, 23.042], [8.684, 8.651, 24.521], [8.648, 10.398, 22.565], [1.784, 7.663, 16.233], [5.925, 3.4, 22.745], [3.435, 1.652, 24.524], [8.654, 6.909, 22.556], [2.181, 9.7, 17.783], [0.681, 6.904, 22.756], [1.079, 1.144, 18.163], [8.338, 6.817, 16.82], [7.252, 3.38, 19.693], [3.437, 8.642, 24.512], [7.395, 6.9, 24.138], [8.238, 2.748, 15.83], [10.061, 5.155, 23.043], [4.251, 1.31, 14.883], [8.226, 1.196, 18.736], [7.39, 3.405, 24.138], [3.402, 6.881, 22.564], [9.35, 6.92, 19.634], [8.252, 0.923, 16.732], [10.061, 8.65, 23.054], [3.396, 10.404, 22.567], [3.396, 3.392, 22.558], [3.435, 5.138, 24.518], [10.062, 1.653, 23.05], [0.994, 1.653, 24.58], [0.992, 5.153, 24.576], [7.392, 10.402, 24.146], [6.172, 1.553, 19.212], [0.382, 10.31, 19.65], [0.673, 3.403, 22.759], [2.146, 10.398, 24.155], [6.246, 8.648, 24.569], [0.674, 10.4, 22.772], [9.333, 3.485, 20.01], [6.357, 6.784, 16.354], [6.24, 5.151, 24.567], [0.405, 7.62, 18.553], [8.682, 5.159, 24.508], [3.293, 3.604, 20.439], [3.983, 0.2, 17.008], [7.089, 6.532, 19.661], [10.102, 0.537, 16.945], [2.144, 6.895, 24.148], [6.307, 8.441, 19.482], [0.218, 2.829, 18.786], [4.804, 1.652, 23.047], [9.823, 5.26, 20.844], [6.242, 1.658, 24.571], [4.715, 3.235, 18.946], [9.236, 5.225, 18.402], [4.813, 8.646, 23.045], [5.974, 4.831, 19.123], [5.92, 10.402, 22.761], [1.931, 8.637, 20.616], [2.145, 3.399, 24.146], [5.927, 6.897, 22.747], [4.728, 5.159, 20.771], [3.828, 5.662, 16.51], [3.863, 9.281, 15.59], [3.738, 1.042, 20.054], [1.427, 4.185, 15.143], [0.788, 0.466, 11.531], [2.727, 1.619, 17.136], [3.039, 7.307, 18.491], [6.743, 10.376, 20.237], [8.334, 8.702, 19.261], [7.76, 9.109, 13.65], [4.684, 1.66, 20.896], [6.876, 5.035, 14.73], [6.8, 8.081, 14.763], [0.118, 5.245, 15.02], [4.119, 6.666, 15.538], [7.124, 4.963, 17.339], [5.999, 10.337, 13.18], [7.552, 3.485, 14.349], [0.754, 9.196, 20.361], [2.781, 4.805, 16.326], [6.241, 2.475, 13.893], [4.739, 1.043, 13.26], [8.332, 5.62, 17.472], [9.605, 1.713, 20.976], [5.857, 8.24, 17.577], [10.076, 8.634, 20.953]]}, "structure_after_r2SCAN": {"cell_angstrom": [10.5, 10.5, 30.0], "elements": "Si Si Si O Si O Si O O O O Si Si Si Si O O Si O Si Si O O Si O Si O O Si O O Si O Si O Si Si O Si Si Si O O O O O O O O Si O O O O Si O O O O O O O O O O O O O O O O O O Hf Hf O O O O O O O O O Hf O O O O O O O O Hf O O O Hf O Hf O O Hf O Hf Hf Hf O O O Hf O O Hf Hf O O Hf O O Hf Hf O O O Hf Hf O O Hf Hf O Hf O O O O Hf Hf O O Hf O O B O B Mo O O O O O Mo O O O O O O O Mo B O O Mo B O O O", "tags": "10111100011101110101110110100110100001000111000001010100100100000101011121111211211122212221211122121122112222222211222211212111121121211212122111111111111111111111111111", "positions_angstrom": [[2.714, 7.403, 12.239], [4.583, 10.281, 6.34], [4.624, 6.201, 10.669], [8.772, 10.152, 12.26], [3.117, 7.893, 15.245], [8.307, 3.876, 10.311], [7.96, 3.932, 8.726], [3.571, 0.845, 5.582], [2.392, 4.998, 7.844], [2.352, 8.684, 11.268], [5.826, 6.898, 9.865], [8.349, 6.973, 12.068], [2.43, 1.911, 6.099], [2.292, 10.322, 11.294], [4.323, 3.239, 10.612], [2.975, 0.602, 10.031], [4.439, 0.126, 7.943], [1.72, 4.431, 11.896], [9.932, 1.533, 7.598], [9.088, 4.143, 11.69], [9.802, 10.375, 11.049], [4.271, 6.94, 12.048], [4.771, 2.489, 9.12], [1.894, 8.006, 17.799], [5.09, 4.644, 10.814], [3.667, 1.329, 8.744], [3.275, 6.328, 9.8], [2.744, 3.464, 5.671], [8.448, 7.494, 6.897], [9.151, 7.791, 13.279], [3.249, 0.198, 12.578], [3.612, 7.319, 6.627], [2.073, 3.833, 13.38], [7.721, 10.218, 6.158], [0.664, 5.128, 5.978], [2.115, 6.365, 8.675], [6.062, 6.389, 8.365], [8.773, 3.038, 12.867], [2.249, 4.91, 6.219], [8.604, 1.15, 8.452], [9.87, 1.815, 5.994], [1.826, 6.052, 12.0], [10.268, 9.036, 10.246], [8.973, 6.849, 10.589], [9.361, 3.34, 5.657], [0.924, 1.578, 5.53], [7.606, 2.42, 8.267], [9.434, 7.773, 8.174], [8.337, 8.736, 5.856], [10.01, 7.588, 9.628], [4.711, 6.505, 7.505], [2.731, 3.647, 10.851], [7.852, 10.403, 7.771], [4.783, 2.21, 11.782], [9.651, 4.77, 6.4], [9.295, 4.494, 7.973], [0.75, 6.572, 9.462], [6.132, 10.405, 5.813], [3.072, 6.178, 5.571], [8.386, 5.402, 12.452], [4.128, 8.732, 6.041], [7.008, 7.414, 7.59], [8.808, 6.131, 6.066], [6.715, 4.896, 8.355], [2.352, 7.602, 7.636], [8.173, 10.18, 14.921], [8.712, 0.802, 5.415], [2.531, 7.863, 13.746], [2.51, 1.845, 7.726], [9.076, 0.866, 9.969], [7.039, 7.897, 12.095], [0.183, 4.144, 11.466], [8.829, 1.575, 24.448], [3.224, 6.917, 20.417], [8.952, 10.339, 20.348], [2.333, 5.066, 20.246], [4.482, 0.164, 19.038], [8.798, 3.325, 22.493], [0.78, 2.759, 15.729], [4.936, 5.482, 17.344], [1.144, 8.561, 24.521], [4.92, 8.088, 20.671], [2.664, 1.547, 19.893], [6.184, 0.824, 17.199], [4.953, 5.063, 22.978], [8.832, 8.567, 24.457], [8.796, 10.314, 22.501], [1.854, 7.614, 16.199], [6.073, 3.316, 22.681], [3.583, 1.567, 24.46], [8.801, 6.825, 22.492], [2.327, 9.602, 17.761], [0.828, 6.819, 22.692], [1.223, 1.06, 18.13], [8.441, 6.735, 16.705], [7.398, 3.297, 19.626], [3.584, 8.558, 24.448], [7.542, 6.816, 24.074], [8.319, 2.627, 15.75], [10.208, 5.071, 22.979], [4.314, 1.246, 14.823], [8.356, 1.116, 18.666], [7.537, 3.32, 24.074], [3.549, 6.796, 22.5], [9.453, 6.836, 19.616], [8.404, 0.806, 16.699], [10.209, 8.566, 22.99], [3.543, 10.32, 22.503], [3.544, 3.307, 22.494], [3.582, 5.054, 24.454], [10.209, 1.568, 22.986], [1.142, 1.569, 24.516], [1.139, 5.069, 24.512], [7.54, 10.318, 24.082], [6.305, 1.477, 19.147], [0.512, 10.225, 19.585], [0.821, 3.318, 22.695], [2.293, 10.314, 24.091], [6.393, 8.564, 24.505], [0.822, 10.316, 22.708], [9.476, 3.402, 19.96], [6.444, 6.702, 16.327], [6.388, 5.067, 24.503], [0.51, 7.547, 18.52], [8.829, 5.075, 24.444], [3.433, 3.514, 20.394], [4.104, 0.094, 16.978], [7.21, 6.465, 19.583], [10.253, 0.46, 16.864], [2.292, 6.81, 24.084], [6.439, 8.382, 19.429], [0.368, 2.746, 18.736], [4.952, 1.568, 22.983], [9.962, 5.171, 20.78], [6.39, 1.573, 24.507], [4.874, 3.141, 18.879], [9.355, 5.175, 18.333], [4.96, 8.562, 22.981], [6.116, 4.737, 19.076], [6.068, 10.317, 22.697], [2.067, 8.544, 20.536], [2.293, 3.314, 24.082], [6.074, 6.813, 22.683], [4.858, 5.076, 20.695], [3.912, 5.61, 16.478], [3.958, 9.214, 15.513], [3.88, 0.944, 20.005], [1.482, 4.17, 15.151], [0.792, 0.405, 11.514], [2.859, 1.52, 17.06], [3.14, 7.172, 18.423], [6.885, 10.305, 20.18], [8.465, 8.627, 19.204], [7.767, 9.037, 13.604], [4.827, 1.57, 20.829], [6.909, 4.891, 14.676], [6.847, 7.968, 14.7], [0.196, 5.247, 14.985], [4.178, 6.607, 15.496], [7.24, 4.889, 17.28], [6.034, 10.218, 13.129], [7.601, 3.36, 14.298], [0.885, 9.104, 20.289], [2.847, 4.767, 16.313], [6.296, 2.341, 13.815], [4.798, 0.96, 13.218], [8.453, 5.556, 17.396], [9.734, 1.628, 20.9], [5.971, 8.177, 17.52], [10.216, 8.552, 20.89]]}, "run_times": ["melt and quench of 2 cells with the learned potential PET-MAD, 64 runs (170 atoms): 2,168 to 5,358 s each on 4 vCPUs (AMD EPYC, Intel Xeon).", "r²SCAN relaxation, 128 runs (170 atoms): 112 to 1,341 s each on 16 vCPUs (AMD EPYC, Intel Xeon).", "HSE06 single point, 4 runs (170 atoms): 652 to 922 s each on 16 vCPUs (AMD EPYC, Intel Xeon)."]}